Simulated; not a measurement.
{"formula": "K3(HF)2(HSO4)(SO4)", "space_group": "C2", "property": "spin–orbit splittings at the band edges", "method": {"name": "r²SCAN with spin–orbit coupling", "program": "dft", "known_error": "In our tests on 11 semiconductors with no atom heavier than tellurium, r²SCAN's split-off energies were typically 5% under the measured ones (in Carrier and Wei, arXiv:cond-mat/0403409), while its gaps are usually too narrow, and its spin splittings have had only one test against measurement (Sakano et al., arXiv:1205.3005)."}, "notes": ["The bands, and so the gap, were made self-consistent with spin–orbit coupling, with no atom moved.", "Coordinates of k are in the reciprocal axes of the conventional cell.", "The remaining notes are on the crystal's structure and ground state.", "The gap in r²SCAN is typically 20 to 30% too narrow, by our tests."], "structure": {"cell": {"a": 20.543, "b": 6.138, "c": 8.217, "beta": 109.89}, "sites": [["K", "2a", 0, 0, 0], ["K", "2b", 0, 0.227, 0.5], ["K", "4c", 0.16, 0.4495, 0.0707], ["K", "4c", 0.2283, 0.4575, 0.6632], ["H", "4c", 0.0061, 0.4783, 0.1759], ["H", "4c", 0.0816, 0.7635, 0.6523], ["H", "4c", 0.1335, 0.1098, 0.3646], ["S", "4c", 0.0996, 0.7257, 0.3572], ["S", "4c", 0.1524, 0.9511, 0.862], ["O", "4c", 0.0572, 0.6292, 0.1868], ["O", "4c", 0.0789, 0.8552, 0.7521], ["O", "4c", 0.0802, 0.9607, 0.3566], ["O", "4c", 0.0833, 0.6119, 0.4976], ["O", "4c", 0.1452, 0.9946, 0.0297], ["O", "4c", 0.163, 0.1478, 0.7754], ["O", "4c", 0.1729, 0.7065, 0.3778], ["O", "4c", 0.2032, 0.7803, 0.8703], ["F", "4c", 0.0298, 0.36, 0.8373], ["F", "4c", 0.1695, 0.2215, 0.3676]], "relaxed_in": "r²SCAN", "starting_structure": "a measured one from the Crystallography Open Database"}, "values": {"r²SCAN_gap_without_the_coupling_eV": 6.4, "r²SCAN_gap_with_the_coupling_eV": 6.4, "valence_top_at": "near k = (0.33, 0, −0.33)", "conduction_bottom_at": "Γ", "valence_spin_splitting_meV": 2, "conduction_spin_splitting_meV": 0, "conduction_spin_splitting_coefficient_α_eV_Å": "under 0.05"}, "ground_state": {"method": "r²SCAN", "program": "dft", "energy_above_hull_meV_per_atom": 0, "magnetic_order": "none"}, "notes_on_the_results": {"notes": ["Without the coupling, neither edge is a threefold level that lies clear of the other bands, so no split-off energy is given.", "Spins at the valence edge: the band's two branches lie 1.9 meV apart. The edge is a valley away from the k-points at which time reversal makes them meet, so it has no linear coefficient.", "Spins at the conduction edge: the band's two branches lie within 1 meV of each other. Near Γ they have no splitting that is linear in k, or one with a coefficient under 0.05 eV Å."]}, "run_times": {"this_property": ["r²SCAN+SOC single point with band energies (36 atoms, 24 k-points, with a search for the band edges over many further k-points): 2.1 min on 16 vCPUs (AMD EPYC)."]}}